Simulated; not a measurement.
{"series": "Na on Zr's site in different crystals", "what_changes": "the host, in order of its band gap", "about": "These values are gathered from the members' own records, and the series may have further members that aren't given here. A pair of members is compared in the methods that have both. The methods disagree on it if two put it in opposite orders, each by more than any stated margin, and it's otherwise too close to tell if one is within that margin. Signs are counted likewise. A percentage is null where the mean size is within the margin. Agreement between methods doesn't show that they're right.", "quantities": [{"quantity": "formation energy from the elements at 0 K, with the Fermi level in mid-gap, in eV", "methods_and_checks": ["The guest comes from its element at 0 K, and any atom that it replaces returns to its own, so no compound limits their chemical potentials. The Fermi level is in the middle of HSE06's gap, and each method has its own lowest charge there. The elements have r²SCAN's structures and magnetic orders in each method, but for weak moments and moves worth under 0.05 eV, and any change that r²SCAN found in a larger supercell is added in each. Unless it's noted otherwise, the r²SCAN and rev-vdW-DF2 values are VASP's, shifted by our DFT code's difference from it on single points in r²SCAN. The HSE06 value comes from the same code and supercells as its levels, with no dispersion forces. The rev-vdW-DF2 value comes from single points in VASP on r²SCAN's structures and spins, at each charge within 0.5 eV of the lowest in r²SCAN. HSE06's and rev-vdW-DF2's formation energies haven't been checked against measurements."], "members": [{"member": "PbZrO3 (Pbam)", "note": "HSE06's value rests on elemental Zr, and a hybrid is poorly suited to a metal with partly filled d bands. The host is probably unstable at 0 K.", "r²SCAN": 6.47, "HSE06": 6.46, "rev-vdW-DF2": 6.09}, {"member": "ZrO2 (P2_1/c)", "note": "HSE06's value rests on elemental Zr, and a hybrid is poorly suited to a metal with partly filled d bands.", "r²SCAN": 7.89, "HSE06": 7.97, "rev-vdW-DF2": 7.33}, {"member": "HfZrO4 (Cmmm)", "note": "HSE06's value rests on elemental Zr, and a hybrid is poorly suited to a metal with partly filled d bands. In HSE06 and DD-RSH-CAM a state came from a start with a further trapped hole, which r²SCAN wasn't given.", "r²SCAN": 7.16, "HSE06": 7.3, "rev-vdW-DF2": 6.72}, {"member": "HfZrO4 (P-1)", "note": "HSE06's value rests on elemental Zr, and a hybrid is poorly suited to a metal with partly filled d bands.", "r²SCAN": 7.72, "HSE06": 7.89, "rev-vdW-DF2": 7.27}, {"member": "ZrO2 (Pca2_1)", "note": "HSE06's value rests on elemental Zr, and a hybrid is poorly suited to a metal with partly filled d bands.", "r²SCAN": 7.13, "HSE06": 7.27, "rev-vdW-DF2": 6.58}, {"member": "HfZrO4 (P2_1)", "note": "HSE06's value rests on elemental Zr, and a hybrid is poorly suited to a metal with partly filled d bands.", "r²SCAN": 6.91, "HSE06": 7.08, "rev-vdW-DF2": 6.51}, {"member": "ZrO2 (P4_2/nmc)", "note": "HSE06's value rests on elemental Zr, and a hybrid is poorly suited to a metal with partly filled d bands. At a charge of +3 the larger supercell gave no usable energy for its lowest state.", "r²SCAN": 7.05, "HSE06": 7.1, "rev-vdW-DF2": 6.54}, {"member": "ZrSiO4 (I4_1/amd)", "note": "HSE06's value rests on elemental Zr, and a hybrid is poorly suited to a metal with partly filled d bands.", "r²SCAN": 8.42, "HSE06": 8.45, "rev-vdW-DF2": 8.03}], "agreement": {"margin": 0.1, "all methods": {"on_each_member's_sign": {"agree": 8, "disagree": 0}, "on_each_pair's_order": {"agree": 23, "disagree": 0, "too_close_to_tell": 5}}, "HSE06 against r²SCAN": {"on_each_member's_sign": {"agree": 8, "disagree": 0}, "on_each_pair's_order": {"agree": 24, "disagree": 0, "too_close_to_tell": 4}, "mean_difference": 0.0962, "mean_absolute_difference_as_percent_of_the_mean_size": 1.3, "mean_absolute_difference_in_changes_between_members_as_percent_of_their_mean_size": 11.1}, "rev-vdW-DF2 against r²SCAN": {"on_each_member's_sign": {"agree": 8, "disagree": 0}, "on_each_pair's_order": {"agree": 23, "disagree": 0, "too_close_to_tell": 5}, "mean_difference": -0.46, "mean_absolute_difference_as_percent_of_the_mean_size": 6.3, "mean_absolute_difference_in_changes_between_members_as_percent_of_their_mean_size": 11.7}}}, {"quantity": "the donor level, at which it stops being positive, in eV below the conduction-band bottom", "methods_and_checks": ["Each member is one guest atom in a supercell at one k-point, corrected for the cell's size, and usually by a larger cell in r²SCAN, which in narrow gaps has four. With VASP its structures were searched for in PBEsol and relaxed in r²SCAN, with rVV10 where that is named. The hybrids HSE06 and DD-RSH-CAM, in our DFT code, start mainly from those and from each other's, and r²SCAN's levels are set against HSE06's band edges, so the three aren't independent. Spin–orbit coupling is left out. Where an element has several sites, members may be on different ones. A value that isn't settled is left out, and the members' own records have further doubts. On 104 measured levels r²SCAN was 14% of the gap off on average, which passed our mark. It missed on 3d metals on a site and in Ge. On 105 measured levels HSE06 was 13% of the gap off on average, which passed our mark. It missed on 3d metals on a site, on interstitials and in Ge. On 98 measured levels DD-RSH-CAM was 16% of the gap off on average, which passed our mark. It missed on 3d metals on a site, on interstitials, in Ge, on single acceptors, on interstitial hydrogen and on 3d metals. The tests of the method as it's run here weren't blind: the calculation, and our rules for which values count, were refined after results on those cases had been seen, though nothing was fitted to them. In earlier blind tests against measurement, all three passed our mark on hydrogen and missed it on single donors, and r²SCAN passed it on 3d metals and missed it on single acceptors. A level in the gap is never negative, so the tally of signs says nothing here."], "members": [{"member": "ZrO2 (P2_1/c)", "note": "It isn't settled in r²SCAN.", "HSE06": 4.49, "DD-RSH-CAM": 4.82}, {"member": "HfZrO4 (Cmmm)", "note": "It isn't settled in r²SCAN. In HSE06 and DD-RSH-CAM a state came from a start with a further trapped hole, which r²SCAN wasn't given.", "HSE06": 4.8, "DD-RSH-CAM": 4.94}, {"member": "HfZrO4 (P-1)", "note": "It isn't settled in r²SCAN.", "HSE06": 4.72, "DD-RSH-CAM": 5.05}, {"member": "ZrO2 (Pca2_1)", "note": "It is (+1/−1) in each method.", "r²SCAN": 4.41, "HSE06": 4.24, "DD-RSH-CAM": 4.5}, {"member": "HfZrO4 (P2_1)", "note": "It is (+1/−1) in each method.", "r²SCAN": 4.6, "HSE06": 4.49, "DD-RSH-CAM": 4.77}, {"member": "ZrO2 (P4_2/nmc)", "note": "It is (+1/−1) in each method. At a charge of +3 the larger supercell gave no usable energy for its lowest state.", "r²SCAN": 4.17, "HSE06": 4.06, "DD-RSH-CAM": 4.35}, {"member": "ZrSiO4 (I4_1/amd)", "note": "It is (+1/−1) in each method.", "r²SCAN": 5.54, "HSE06": 5.45, "DD-RSH-CAM": 5.97}], "agreement": {"margin": 0.05, "all methods": {"on_each_member's_sign": {"agree": 7, "disagree": 0}, "on_each_pair's_order": {"agree": 19, "disagree": 1, "too_close_to_tell": 1}}, "DD-RSH-CAM against HSE06": {"on_each_member's_sign": {"agree": 7, "disagree": 0}, "on_each_pair's_order": {"agree": 19, "disagree": 1, "too_close_to_tell": 1}, "mean_difference": 0.307, "mean_absolute_difference_as_percent_of_the_mean_size": 6.7, "mean_absolute_difference_in_changes_between_members_as_percent_of_their_mean_size": 24.1}, "r²SCAN against HSE06": {"on_each_member's_sign": {"agree": 4, "disagree": 0}, "on_each_pair's_order": {"agree": 6, "disagree": 0}, "mean_difference": 0.12, "mean_absolute_difference_as_percent_of_the_mean_size": 2.6, "mean_absolute_difference_in_changes_between_members_as_percent_of_their_mean_size": 5.4}}}, {"quantity": "the acceptor level, at which it turns negative, in eV above the valence-band top", "methods_and_checks": ["Each member is one guest atom in a supercell at one k-point, corrected for the cell's size, and usually by a larger cell in r²SCAN, which in narrow gaps has four. With VASP its structures were searched for in PBEsol and relaxed in r²SCAN, with rVV10 where that is named. The hybrids HSE06 and DD-RSH-CAM, in our DFT code, start mainly from those and from each other's, and r²SCAN's levels are set against HSE06's band edges, so the three aren't independent. Spin–orbit coupling is left out. Where an element has several sites, members may be on different ones. A value that isn't settled is left out, and the members' own records have further doubts. On 104 measured levels r²SCAN was 14% of the gap off on average, which passed our mark. It missed on 3d metals on a site and in Ge. On 105 measured levels HSE06 was 13% of the gap off on average, which passed our mark. It missed on 3d metals on a site, on interstitials and in Ge. On 98 measured levels DD-RSH-CAM was 16% of the gap off on average, which passed our mark. It missed on 3d metals on a site, on interstitials, in Ge, on single acceptors, on interstitial hydrogen and on 3d metals. The tests of the method as it's run here weren't blind: the calculation, and our rules for which values count, were refined after results on those cases had been seen, though nothing was fitted to them. In earlier blind tests against measurement, all three passed our mark on hydrogen and missed it on single donors, and r²SCAN passed it on 3d metals and missed it on single acceptors. A level in the gap is never negative, so the tally of signs says nothing here."], "members": [{"member": "ZrO2 (P2_1/c)", "note": "It is (0/−3) in DD-RSH-CAM. It isn't settled in r²SCAN.", "HSE06": 1.56, "DD-RSH-CAM": 2.31}, {"member": "HfZrO4 (Cmmm)", "note": "It is (0/−3) in HSE06. It is (0/−2) in DD-RSH-CAM. It isn't settled in r²SCAN. In HSE06 and DD-RSH-CAM a state came from a start with a further trapped hole, which r²SCAN wasn't given.", "HSE06": 1.04, "DD-RSH-CAM": 1.84}, {"member": "HfZrO4 (P-1)", "note": "It isn't settled in r²SCAN.", "HSE06": 1.51, "DD-RSH-CAM": 2.29}, {"member": "ZrO2 (Pca2_1)", "note": "It is (+1/−1) in each method.", "r²SCAN": 1.09, "HSE06": 1.28, "DD-RSH-CAM": 1.98}, {"member": "HfZrO4 (P2_1)", "note": "It is (+1/−1) in each method.", "r²SCAN": 1.11, "HSE06": 1.25, "DD-RSH-CAM": 1.95}, {"member": "ZrO2 (P4_2/nmc)", "note": "It is (+1/−1) in each method. At a charge of +3 the larger supercell gave no usable energy for its lowest state.", "r²SCAN": 1.54, "HSE06": 1.65, "DD-RSH-CAM": 2.28}, {"member": "ZrSiO4 (I4_1/amd)", "note": "It is (+1/−1) in each method.", "r²SCAN": 0.91, "HSE06": 1.01, "DD-RSH-CAM": 2.03}], "agreement": {"margin": 0.05, "all methods": {"on_each_member's_sign": {"agree": 7, "disagree": 0}, "on_each_pair's_order": {"agree": 14, "disagree": 1, "too_close_to_tell": 6}}, "DD-RSH-CAM against HSE06": {"on_each_member's_sign": {"agree": 7, "disagree": 0}, "on_each_pair's_order": {"agree": 14, "disagree": 1, "too_close_to_tell": 6}, "mean_difference": 0.769, "mean_absolute_difference_as_percent_of_the_mean_size": 57.8, "mean_absolute_difference_in_changes_between_members_as_percent_of_their_mean_size": 45.0}, "r²SCAN against HSE06": {"on_each_member's_sign": {"agree": 4, "disagree": 0}, "on_each_pair's_order": {"agree": 5, "disagree": 0, "too_close_to_tell": 1}, "mean_difference": -0.135, "mean_absolute_difference_as_percent_of_the_mean_size": 10.4, "mean_absolute_difference_in_changes_between_members_as_percent_of_their_mean_size": 15.4}}}]}